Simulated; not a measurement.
{"formula": "SrPtIrO6", "space_group": "P312", "property": "refractive index and optical absorption", "method": {"name": "r²SCAN by independent particles, moved to HSE06's gap, without excitons, local fields, phonons or spin–orbit coupling", "program": "dft", "known_error": "We have no test on magnets, and in our tests on 54 other crystals with direct gaps over 1.2 eV, it missed the refractive index measured below the gap by 3% on average."}, "notes": ["Spin–orbit coupling, which is left out, may change the gap and this spectrum.", "The onsets share the error of HSE06's gap. In our one test on a magnet of a 4d or 5d metal HSE06's gap was about 2 eV wider than the measured one, and in 44 magnetic insulators of 3d metals it missed by 0.7 eV on average.", "The remaining notes are on the crystal's structure and ground state.", "The magnetic orders were compared without spin–orbit coupling, which is strong on Ir, and can change which is lowest.", "r²SCAN can choose the wrong magnetic order, or give one to a crystal that really has none."], "caution": "Some of these results are doubtful; see the notes after them.", "structure": {"cell": {"a": 5.242, "c": 5.329}, "sites": [["Sr", "1a", 0, 0, 0], ["Pt", "1d", "1/3", "2/3", 0.5], ["Ir", "1f", "2/3", "1/3", 0.5], ["O", "6l", 0.3734, 0.0083, 0.6988]], "relaxed_in": "r²SCAN", "starting_structure": "a calculated one from the Alexandria database"}, "values": {"refractive_index_at_long_wavelengths": 2.7, "electronic_permittivity": 7.29, "refractive_index_at_589_nm": 3.73, "refractive_index_at_589_nm_by_polarisation": {"across c": 4.32, "along c": 2.14}, "birefringence_at_long_wavelengths": 0.497, "birefringence_at_589_nm": 2.181, "abbe_number": null, "onset_of_direct_absorption_at_1_per_μm_eV": 1.63, "onset_above_band_gap_eV": 0.22, "onset_of_direct_absorption_at_10_per_μm_eV": 1.87, "direct_absorption_at_589_nm_per_μm": 59, "efficiency_of_an_ideal_solar_cell_0.5_μm_thick_by_direct_absorption_percent": 24.5}, "ground_state": {"method": "r²SCAN", "program": "dft", "energy_above_hull_meV_per_atom": 0, "magnetic_order": "antiferromagnetic"}, "notes_on_the_results": {"notes": ["Every transition is moved up by 0.93 eV, which makes the least direct gap 1.63 eV, as in HSE06. The band gap in HSE06 is 1.41 eV, and without phonons nothing is absorbed between the two.", "The transition across r²SCAN's least direct gap is forbidden or nearly so: its Kane energy 2|p|²/m is under 0.01 eV. No transition at that point up to 3.0 eV higher has a mean Kane energy of 1 eV.", "The polarisations' onsets lie close together: their spread, from where one reaches 1 per μm to where all do, is 0.01 eV.", "Up to 9 eV, the mean ε₂, smoothed, has 5 peaks, of which the lowest in energy and the most prominent are 16 at 2.1 eV, 4.3 at 4.1 eV, 6.4 at 6.3 eV and 9.9 at 7.8 eV.", "Light of 589 nm lies above the direct gap, so the index there is the real part of a complex one, which we haven't tested and which can change fast with the wavelength. The mean index doesn't rise from 656 nm to 486, where it is 4.57 and 0.90, so it has no Abbe number.", "Sunlight (AM1.5G) offers 32.6 mA/cm² above the band gap of 1.41 eV, of which a film 500 nm thick on a mirror, with no reflection at its front, absorbs 24.1 by direct transitions. With only the radiative loss of a perfect absorber with that gap, a film's efficiency would be 24.5%. That is as uncertain as the absorption near the edge.", "The shift exceeds the gap that it corrects, so the strength of the absorption near the edge is uncertain. Where that absorption is strong, the index is uncertain too, even at long wavelengths. In a magnet one shift for all transitions is crude, and those within an ion's own shell, which colour many such crystals, are missing. If p, d or f levels of Pt and Ir form a band edge, spin–orbit coupling mixes them, which can brighten a weak or forbidden transition, though not one that parity forbids.", "HSE06 can hold up moments and open a false gap in a compound of a 4d or 5d metal that is really a metal, as many ruthenates and molybdates are.", "The remaining notes are on the crystal's structure and ground state.", "Without a U, the gap in r²SCAN of a compound with moments on an open d shell can be several times too narrow."]}, "run_times": {"this_property": ["HSE06 single point with band energies (18 atoms, 32 k-points, bands at 2 k-points, spin-polarised): 77 s on 16 vCPUs (AMD EPYC).", "r²SCAN single point with independent-particle optics, 2 runs (18 atoms, 196 k-points, spin-polarised): 36 s (1 k-point for the optics, 54 empty bands) and 9.9 min (85 empty bands) on 16 vCPUs (AMD EPYC).", "Together these used 3.1 vCPU-hours."]}}